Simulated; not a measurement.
{"series": "Ions by the loss of H from GeH(OMe)ₙ, in the gas", "what_changes": "the number of OMe ligands, n", "about": "These values are gathered from the members' own records, and the series may have further members that aren't given here. A pair of members is compared in the methods that have both. The methods disagree on it if two put it in opposite orders, each by more than any stated margin, and it's otherwise too close to tell if one is within that margin. Signs are counted likewise. A percentage is null where the mean size is within the margin. Agreement between methods doesn't show that they're right.", "quantities": [{"quantity": "the threshold at 0 K of dissociative attachment, with the electron on what is lost, in eV", "methods_and_checks": ["A threshold is the least energy that an electron has to bring for the parts at rest, with no barrier or resonance calculated, and a negative one means that the step gives out energy. Single points in PySCF, in a triple-zeta basis with diffuse functions (quadruple zeta for CCSD(T)), on ωB97X-D3(BJ) structures, with a shared spin–orbit shift and, unless the value is vertical, zero-point energy. A member may never have been made. Each ion has the lowest form that any start reached. Other isomers weren't searched for, and may lie lower. Thresholds of attachment aren't checked against measurements."], "members": [{"member": "e⁻ + GeH → Ge + H⁻", "note": "One determinant may give only part of the spin–orbit lowering of the free Ge, so thresholds that produce it may be too high.", "ωB97M-V": 2.04, "PBE0-D3(BJ)": 2.15, "r²SCAN-D4": 2.13, "B2GP-PLYP-D3(BJ)": 2.23, "CCSD(T)": 2.07}, {"member": "e⁻ + GeH(OMe) → Ge(OMe) + H⁻", "ωB97M-V": 2.14, "PBE0-D3(BJ)": 2.21, "r²SCAN-D4": 2.16, "B2GP-PLYP-D3(BJ)": 2.32, "CCSD(T)": 2.21}, {"member": "e⁻ + GeH(OMe)2 → Ge(OMe)2 + H⁻", "ωB97M-V": 0.26, "PBE0-D3(BJ)": 0.52, "r²SCAN-D4": 0.53, "B2GP-PLYP-D3(BJ)": 0.51, "CCSD(T)": 0.34}, {"member": "e⁻ + GeH(OMe)3 → Ge(OMe)3 + H⁻", "ωB97M-V": 2.7, "PBE0-D3(BJ)": 2.73, "r²SCAN-D4": 2.59, "B2GP-PLYP-D3(BJ)": 2.92, "CCSD(T)": 2.85}], "agreement": {"margin": 0.05, "all methods": {"on_each_member's_sign": {"agree": 4, "disagree": 0}, "on_each_pair's_order": {"agree": 5, "disagree": 0, "too_close_to_tell": 1}}, "PBE0-D3(BJ) against ωB97M-V": {"on_each_member's_sign": {"agree": 4, "disagree": 0}, "on_each_pair's_order": {"agree": 6, "disagree": 0}, "mean_difference": 0.117, "mean_absolute_difference_as_percent_of_the_mean_size": 6.6, "mean_absolute_difference_in_changes_between_members_as_percent_of_their_mean_size": 9.8}, "r²SCAN-D4 against ωB97M-V": {"on_each_member's_sign": {"agree": 4, "disagree": 0}, "on_each_pair's_order": {"agree": 5, "disagree": 0, "too_close_to_tell": 1}, "mean_difference": 0.0675, "mean_absolute_difference_as_percent_of_the_mean_size": 6.9, "mean_absolute_difference_in_changes_between_members_as_percent_of_their_mean_size": 16.3}, "B2GP-PLYP-D3(BJ) against ωB97M-V": {"on_each_member's_sign": {"agree": 4, "disagree": 0}, "on_each_pair's_order": {"agree": 6, "disagree": 0}, "mean_difference": 0.21, "mean_absolute_difference_as_percent_of_the_mean_size": 11.8, "mean_absolute_difference_in_changes_between_members_as_percent_of_their_mean_size": 3.2}, "CCSD(T) against ωB97M-V": {"on_each_member's_sign": {"agree": 4, "disagree": 0}, "on_each_pair's_order": {"agree": 6, "disagree": 0}, "mean_difference": 0.0825, "mean_absolute_difference_as_percent_of_the_mean_size": 4.6, "mean_absolute_difference_in_changes_between_members_as_percent_of_their_mean_size": 5.0}}}, {"quantity": "the threshold at 0 K of dissociative ionisation, in eV", "methods_and_checks": ["A threshold is the least energy that an electron has to bring for the parts at rest, with no barrier or resonance calculated, and a negative one means that the step gives out energy. Single points in PySCF, in a triple-zeta basis with diffuse functions (quadruple zeta for CCSD(T)), on ωB97X-D3(BJ) structures, with a shared spin–orbit shift and, unless the value is vertical, zero-point energy. A member may never have been made. Each ion has the lowest form that any start reached. Other isomers weren't searched for, and may lie lower. The check that follows covers only the members that are marked as within it. On 16 measured thresholds of dissociative ionisation (of halomethanes, three hydrides and three carbonyls), ωB97M-V is off by a mean of 0.25 eV (2.1%), which passes the limit of 3% that was set beforehand, as do its trends."], "members": [{"member": "e⁻ + GeH → Ge⁺ + H + 2 e⁻", "ωB97M-V": 10.46, "PBE0-D3(BJ)": 10.56, "r²SCAN-D4": 10.76, "B2GP-PLYP-D3(BJ)": 10.45, "CCSD(T)": 10.59}, {"member": "e⁻ + GeH(OMe) → Ge(OMe)⁺ + H + 2 e⁻", "ωB97M-V": 9.32, "PBE0-D3(BJ)": 9.33, "r²SCAN-D4": 9.4, "B2GP-PLYP-D3(BJ)": 9.23, "CCSD(T)": 9.39}, {"member": "e⁻ + GeH(OMe)2 → Ge(OMe)2⁺ (rearranged) + H + 2 e⁻", "note": "Ge(OMe)2⁺ has 1 stretched or broken C–H bond (2.29 Å) and 1 new O–H contact at a bonding distance (0.98 Å). So this value isn't comparable with an intact ion's.", "ωB97M-V": 9.89, "PBE0-D3(BJ)": 9.91, "r²SCAN-D4": 10.03, "B2GP-PLYP-D3(BJ)": 9.92, "CCSD(T)": 10.08}, {"member": "e⁻ + GeH(OMe)3 → Ge(OMe)3⁺ + H + 2 e⁻", "ωB97M-V": 10.54, "PBE0-D3(BJ)": 10.44, "r²SCAN-D4": 10.46, "B2GP-PLYP-D3(BJ)": 10.4, "CCSD(T)": 10.54}], "agreement": {"margin": 0.05, "all methods": {"on_each_member's_sign": {"agree": 4, "disagree": 0}, "on_each_pair's_order": {"agree": 5, "disagree": 1}}, "PBE0-D3(BJ) against ωB97M-V": {"on_each_member's_sign": {"agree": 4, "disagree": 0}, "on_each_pair's_order": {"agree": 5, "disagree": 1}, "mean_difference": 0.0075, "mean_absolute_difference_as_percent_of_the_mean_size": 0.6, "mean_absolute_difference_in_changes_between_members_as_percent_of_their_mean_size": 14.4}, "r²SCAN-D4 against ωB97M-V": {"on_each_member's_sign": {"agree": 4, "disagree": 0}, "on_each_pair's_order": {"agree": 5, "disagree": 1}, "mean_difference": 0.11, "mean_absolute_difference_as_percent_of_the_mean_size": 1.5, "mean_absolute_difference_in_changes_between_members_as_percent_of_their_mean_size": 28.4}, "B2GP-PLYP-D3(BJ) against ωB97M-V": {"on_each_member's_sign": {"agree": 4, "disagree": 0}, "on_each_pair's_order": {"agree": 5, "disagree": 0, "too_close_to_tell": 1}, "mean_difference": -0.0525, "mean_absolute_difference_as_percent_of_the_mean_size": 0.7, "mean_absolute_difference_in_changes_between_members_as_percent_of_their_mean_size": 13.9}, "CCSD(T) against ωB97M-V": {"on_each_member's_sign": {"agree": 4, "disagree": 0}, "on_each_pair's_order": {"agree": 5, "disagree": 0, "too_close_to_tell": 1}, "mean_difference": 0.0975, "mean_absolute_difference_as_percent_of_the_mean_size": 1.0, "mean_absolute_difference_in_changes_between_members_as_percent_of_their_mean_size": 14.9}}}, {"quantity": "the threshold at 0 K of dissociative attachment, with the electron on what remains, in eV", "methods_and_checks": ["A threshold is the least energy that an electron has to bring for the parts at rest, with no barrier or resonance calculated, and a negative one means that the step gives out energy. Single points in PySCF, in a triple-zeta basis with diffuse functions (quadruple zeta for CCSD(T)), on ωB97X-D3(BJ) structures, with a shared spin–orbit shift and, unless the value is vertical, zero-point energy. A member may never have been made. Each ion has the lowest form that any start reached. Other isomers weren't searched for, and may lie lower. Thresholds of attachment aren't checked against measurements."], "members": [{"member": "e⁻ + GeH → Ge⁻ + H", "ωB97M-V": 1.65, "PBE0-D3(BJ)": 1.42, "r²SCAN-D4": 1.37, "B2GP-PLYP-D3(BJ)": 1.58, "CCSD(T)": 1.52}, {"member": "e⁻ + GeH(OMe) → Ge(OMe)⁻ + H", "ωB97M-V": 2.29, "PBE0-D3(BJ)": 2.04, "r²SCAN-D4": 2.01, "B2GP-PLYP-D3(BJ)": 2.21, "CCSD(T)": 2.24}, {"member": "e⁻ + GeH(OMe)2 → Ge(OMe)2⁻ + H", "ωB97M-V": 0.82, "PBE0-D3(BJ)": 0.8, "r²SCAN-D4": 0.86, "B2GP-PLYP-D3(BJ)": 0.85, "CCSD(T)": 0.86}, {"member": "e⁻ + GeH(OMe)3 → Ge(OMe)3⁻ + H", "ωB97M-V": 0.85, "PBE0-D3(BJ)": 0.88, "r²SCAN-D4": 0.86, "B2GP-PLYP-D3(BJ)": 0.95, "CCSD(T)": 1.0}], "agreement": {"margin": 0.05, "all methods": {"on_each_member's_sign": {"agree": 4, "disagree": 0}, "on_each_pair's_order": {"agree": 5, "disagree": 0, "too_close_to_tell": 1}}, "PBE0-D3(BJ) against ωB97M-V": {"on_each_member's_sign": {"agree": 4, "disagree": 0}, "on_each_pair's_order": {"agree": 5, "disagree": 0, "too_close_to_tell": 1}, "mean_difference": -0.117, "mean_absolute_difference_as_percent_of_the_mean_size": 9.4, "mean_absolute_difference_in_changes_between_members_as_percent_of_their_mean_size": 20.2}, "r²SCAN-D4 against ωB97M-V": {"on_each_member's_sign": {"agree": 4, "disagree": 0}, "on_each_pair's_order": {"agree": 5, "disagree": 0, "too_close_to_tell": 1}, "mean_difference": -0.128, "mean_absolute_difference_as_percent_of_the_mean_size": 10.9, "mean_absolute_difference_in_changes_between_members_as_percent_of_their_mean_size": 24.0}, "B2GP-PLYP-D3(BJ) against ωB97M-V": {"on_each_member's_sign": {"agree": 4, "disagree": 0}, "on_each_pair's_order": {"agree": 5, "disagree": 0, "too_close_to_tell": 1}, "mean_difference": -0.005, "mean_absolute_difference_as_percent_of_the_mean_size": 5.0, "mean_absolute_difference_in_changes_between_members_as_percent_of_their_mean_size": 12.3}, "CCSD(T) against ωB97M-V": {"on_each_member's_sign": {"agree": 4, "disagree": 0}, "on_each_pair's_order": {"agree": 5, "disagree": 0, "too_close_to_tell": 1}, "mean_difference": 0.0025, "mean_absolute_difference_as_percent_of_the_mean_size": 6.6, "mean_absolute_difference_in_changes_between_members_as_percent_of_their_mean_size": 17.9}}}]}